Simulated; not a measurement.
{"formula": "SrZrO3", "space_group": "Pnma", "property": "barrier to an ion's migration", "of": {"ion": "Sr", "charge": 2, "mechanism": "vacancy", "path": "the easiest that leads in all three directions"}, "method": {"name": "r²SCAN in a supercell, on paths from nudged elastic bands in the learned potential PET-MAD", "program": "The DFT code, with UPET 0.3.1 and ASE 3.30 for the paths", "known_error": "For doubly charged ions in crystals without moments we have compared only four barriers with measurements, which plain r²SCAN missed by 0.1 to 0.3 eV, three of them too low; the highest of those barriers is about 2.7 eV."}, "notes": ["The barrier is the least energy, above the lowest form of one isolated vacancy, at which the hops that were found join into one network in three directions. The energy to make the vacancy, its binding to other defects, and zero-point motion are left out.", "The supercell has 80 atoms and repeats every 11.6 Å, with the crystal's lattice held. The vacancy is made by removing Sr²⁺, against a uniform background charge, so no polaron goes with it.", "The potential's own values, the neighbours at the saddle and the size corrections come from structures that the learned potential PET-MAD relaxed and DFT didn't. The potential was trained on r²SCAN, and has no notion of charge.", "Each energy has its own size correction, for the strain between the defect and its periodic copies, which the potential finds in a cell of 320 atoms. By a sum over point charges, the charge's interaction with its copies makes the barrier too high by about 0.8 eV divided by the static permittivity, which wasn't calculated.", "The limiting hop is that of DFT's path, and needn't be the one that sets the potential's own barrier.", "Fixed settings of the search for hops, unless a run says otherwise: BFGS relaxes the defect's forms to 0.015 eV/Å or for 150 steps, whichever comes first. A band starts with 5 to 9 images between its ends, and has springs of 1 eV/Å² and the improved tangent. FIRE moves it to 0.3 eV/Å or for 25 steps, and then, with its top image climbing and looser limits for the others, to 0.04 eV/Å or for 80 steps. A band that passes a resting place is split there. A top image that hasn't settled is then moved on its own, by BFGS. A hop is given up if its ends relax to other places, if over 0.12 eV/Å is left on its top image, or if an atom jumps over 2.2 Å between images. In a larger cell BFGS relaxes each form and saddle to 0.01 eV/Å or for 110 steps, with a saddle kept from moving along its band. Any band still running 120 minutes into the search is stopped, and so is any relaxation at 180 minutes.", "Fixed settings of DFT's correction of a hop: it takes up to 10 quasi-Newton steps, which start from the potential's force constants and move no atom over 0.2 Å. They end once the next is predicted to change the energy by under 0.02 eV, or 0.06 after the last that is allowed, and that change is added. A saddle whose first forces reach 0.15 eV/Å (rms) is also tested by a step off it, if any step is left.", "The remaining notes are on the crystal's structure and ground state.", "The gap in r²SCAN is typically 20 to 30% too narrow, by our tests."], "caution": "Some of these results are doubtful; see the notes after them.", "structure": {"cell": {"a": 5.84, "b": 8.209, "c": 5.793}, "sites": [["Sr", "4c", 0.0306, 0.25, 0.4933], ["Zr", "4a", 0, 0, 0], ["O", "4c", 0.4812, 0.25, 0.5745], ["O", "8d", 0.2145, 0.5393, 0.7143]], "relaxed_in": "r²SCAN", "starting_structure": "a measured one from the Crystallography Open Database"}, "values": {"barrier_in_all_three_directions_eV": 3.39, "hops_calculated_in_DFT": [{"between": "two Sr sites", "length_Å": 4.12, "saddle_above_the_lowest_form_eV": 3.31}, {"between": "two Sr sites", "length_Å": 4.17, "direction": "along ⟨101⟩", "saddle_above_the_lowest_form_eV": 3.39}, {"between": "two Sr sites", "length_Å": 4.06, "direction": "along ⟨101⟩", "saddle_above_the_lowest_form_eV": 3.47}], "neighbours_of_the_moving_ion": {"at_the_limiting_saddle": "4 O at 2.28 to 2.38 Å and 4 Zr at 3.06 to 3.11 Å", "nearest_other_atom_there": "O at 3.24 Å", "nearest_O_there_had_they_not_moved": "1.78 to 2.38 Å", "nearest_O_when_it_is_on_its_lattice_site": "8 at 2.52 to 2.90 Å"}, "size_correction_in_the_barrier_eV": -0.17, "by_the_learned_potential_alone": {"barrier_in_all_three_directions_eV": 3.4, "energies_along_the_limiting_hop_without_size_correction_eV": [0.0, 0.52, 2.21, 3.54, 2.91, 1.8, 0.84, 0.28, 0.0], "limiting_hop_bows_by_Å": 0.2}}, "ground_state": {"method": "r²SCAN", "program": "dft", "energy_above_hull_meV_per_atom": 0, "magnetic_order": "none"}, "notes_on_the_results": {"notes": ["For the lowest vacancy, the limiting saddle and 1 of the other saddles, DFT's energy is that of a structure which the potential relaxed and DFT didn't, since DFT's forces on it were already small.", "On the potential's vacancy and saddle, r²SCAN found forces of 0.04 eV/Å (rms), so small that the energy to be gained by relaxing was only estimated.", "The easiest path, which crosses the crystal along b, takes 3.31 eV, by a calculation that rests partly on structures which only the potential relaxed.", "The potential's own barrier is rough, as any over 3 eV is, since a potential learns few cells that are so squeezed.", "In the supercell the potential has 3.54 eV for the saddle that limits its own easiest path, and on the same structures, with no atom moved, a second potential, PET-OMat, has 3.48 eV.", "The search follows a limited number of forms and hops, and can miss a lower path. Of 6 candidate hops, 3 were followed to a saddle."]}, "run_times": {"this_property": ["The learned potential PET-MAD, relaxations and nudged elastic bands for a vacancy's hops (79 atoms, at least 3 paths, minima and saddles relaxed again with 319 atoms): 2.7 min on 16 vCPUs (Intel Xeon).", "The learned potential PET-MAD, finite-difference Hessian to precondition DFT's steps, 4 runs (79 atoms): 59 to 84 s each on 4 vCPUs (Intel Xeon), summing to 4.5 min.", "r²SCAN single point, 5 runs (79 atoms, 1 k-point, charged cell): 32 to 43 s each on 4 vCPUs (AMD EPYC), summing to 3.1 min.", "Together these used 74 vCPU-minutes."]}}